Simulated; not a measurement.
{"formula": "LaN", "space_group": "F-43m", "property": "refractive index and optical absorption", "method": {"name": "r²SCAN by independent particles, moved to HSE06's gap, without excitons, local fields, phonons or spin–orbit coupling", "program": "dft", "known_error": "In our tests on 54 crystals with direct gaps over 1.2 eV, it missed the refractive index measured below the gap by 3% on average, while Abbe numbers were about a quarter too high, and absorption near the edge was often only half the measured."}, "notes": ["r²SCAN misplaces the f levels of La, so the transitions from or to them are unreliable.", "The onsets share the error of HSE06's gap. In our tests on 150 semiconductors to which it gave 1 to 4 eV, HSE06 missed the measured gap by 0.3 eV on average, and was up to about 1 eV too narrow in ionic ones.", "The remaining notes are on the crystal's structure and ground state.", "The gap in r²SCAN is typically 20 to 30% too narrow, by our tests."], "caution": "Some of these results are doubtful; see the notes after them.", "values": {"refractive_index_at_long_wavelengths": 2.61, "electronic_permittivity": 6.81, "refractive_index_at_589_nm": 2.84, "abbe_number": null, "onset_of_direct_absorption_at_1_per_μm_eV": 3.2, "onset_above_band_gap_eV": 1.03, "onset_of_direct_absorption_at_10_per_μm_eV": 3.27, "direct_absorption_at_589_nm_per_μm": 0, "efficiency_of_an_ideal_solar_cell_0.5_μm_thick_by_direct_absorption_percent": 1.8}, "structure": {"cell": {"a": 5.605}, "sites": [["La", "4a", 0, 0, 0], ["N", "4c", 0.25, 0.25, 0.25]], "relaxed_in": "r²SCAN", "starting_structure": "a calculated one from the Open Quantum Materials Database"}, "ground_state": {"method": "r²SCAN", "program": "dft", "energy_above_hull_meV_per_atom": 93, "magnetic_order": "none"}, "notes_on_the_results": {"notes": ["Every transition is moved up by 0.69 eV, which makes the least direct gap 3.20 eV, as in HSE06. The band gap in HSE06 is 2.17 eV, and without phonons nothing is absorbed between the two.", "The transition across r²SCAN's least direct gap, at X, is weak: its Kane energy 2|p|²/m is 0.73 eV, as a mean over polarisations. That is summed over the 2 transitions within about 0.03 eV of the lowest. The first transition at that point whose mean Kane energy is 1 eV or more lies 1.22 eV higher. But absorption is strong just above that gap, so the transition across the least direct gap doesn't describe the edge.", "Up to 10 eV, the mean ε₂, smoothed by 0.1 eV, has 5 peaks, of which the lowest in energy and the most prominent are 9.4 at 3.6 eV, 13 at 4.9 eV, 7.9 at 6.2 eV and 6.1 at 8.0 eV.", "The index rises by 0.2206 from 656 to 486 nm, for an Abbe number of 8.3, which doesn't count, since with phonons the crystal would absorb some of that light across its indirect gap.", "Sunlight (AM1.5G) offers 11.2 mA/cm² above the band gap of 2.17 eV, of which a film 500 nm thick on a mirror, with no reflection at its front, absorbs 1.1 by direct transitions. With only the radiative loss of a perfect absorber with that gap, a film's efficiency would be 1.8%. With so indirect a gap a real film also absorbs with a phonon's help, as silicon does, and could be far more efficient.", "Spin–orbit coupling, which is left out, narrows the band gap by 0.08 eV, and may move the onsets by as much.", "The remaining notes are on the crystal's structure and ground state.", "The crystal lies 93 meV per atom above another structure of this formula, one from our own calculations in space group I4mm.", "Another structure of this formula, a measured one (COD 1537959) in space group Fm-3m, lies 81 meV per atom below the crystal."]}, "run_times": {"this_property": ["HSE06 single point with band energies (2 atoms, 6×6×6 k-mesh, bands at 1 k-point): 7 s on 16 vCPUs (Intel Xeon).", "r²SCAN single point with independent-particle optics (2 atoms, 7×7×7 k-mesh, 30 bands, k·p interpolation between the k-points): 12 s on 4 vCPUs (Intel Xeon).", "r²SCAN single point with independent-particle optics (2 atoms, 7×7×7 k-mesh, 1 k-point for the optics, 17 empty bands): 4 s on 4 vCPUs (Intel Xeon).", "Together these used 2.9 vCPU-minutes."]}}